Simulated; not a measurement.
{"formula": "Li2MnFe(BO3)2", "space_group": "Cc", "property": "electric field gradients and quadrupole couplings", "method": {"name": "r²SCAN+U (U = 1.7 eV on Mn and 2.5 eV on Fe)", "program": "dft", "known_error": "In our tests on 74 crystals, none a known magnet or with a U, 83 quadrupole couplings lay typically 10% from the measured ones, but small ones can be far off, and in four salts with nearly degenerate d orbitals Fe's Mössbauer splittings were mostly 1.6 to 3 times too large."}, "notes": ["The gradients are for atoms at rest. Vzz is the tensor's principal value of largest size. A coupling is the size of eQVzz/h, for the isotope's tabulated quadrupole moment Q (Stone, IAEA, INDC(NDS)-0833, 2021). A site's number counts its element's sites in the structure's order.", "The gradients are those of the magnetic state, whose order, uneven filling of the orbitals or slight distortion can give a site a gradient or an asymmetry that the structure's symmetry forbids. Where it makes a site's atoms differ, the largest is given. An NQR line leaves out the hyperfine field of that order, which would split it.", "The remaining notes are on the crystal's structure and ground state.", "In our tests on oxides, the gap in r²SCAN with a U missed measured ones by 0.5 eV on average, and was about as often too wide as too narrow.", "r²SCAN+U can choose the wrong magnetic order, or give one to a crystal that really has none."], "caution": "Some of these results are doubtful; see the notes after them.", "values": {"sites": {"Li1": {"Vzz_1e21_V_per_m2": 0.118, "asymmetry": 0.27, "isotope": "7Li", "quadrupole_coupling_size_MHz": 0.114, "highest_NQR_line_MHz": 0.058}, "Li2": {"Vzz_1e21_V_per_m2": -0.057, "asymmetry": 0.88, "isotope": "7Li", "quadrupole_coupling_size_MHz": 0.055, "highest_NQR_line_MHz": 0.031}, "Mn": {"Vzz_1e21_V_per_m2": 2.46, "asymmetry": 0.41, "isotope": "55Mn", "quadrupole_coupling_size_MHz": 19.6, "highest_NQR_line_MHz": 5.7}, "Fe": {"Vzz_1e21_V_per_m2": 16.5, "asymmetry": 0.19}, "B1": {"Vzz_1e21_V_per_m2": 2.77, "asymmetry": 0.06, "Vzz_axis": "at 90° to its shortest bond (to O)", "isotope": "11B", "quadrupole_coupling_size_MHz": 2.72, "highest_NQR_line_MHz": 1.36}, "B2": {"Vzz_1e21_V_per_m2": 2.69, "asymmetry": 0.01, "Vzz_axis": "at 89° to its shortest bond (to O)", "isotope": "11B", "quadrupole_coupling_size_MHz": 2.64, "highest_NQR_line_MHz": 1.32}, "O1": {"Vzz_1e21_V_per_m2": 5.92, "asymmetry": 0.96, "isotope": "17O", "quadrupole_coupling_size_MHz": 3.67, "highest_NQR_line_MHz": 0.976}, "O2": {"Vzz_1e21_V_per_m2": 5.75, "asymmetry": 0.94, "isotope": "17O", "quadrupole_coupling_size_MHz": 3.56, "highest_NQR_line_MHz": 0.951}, "O3": {"Vzz_1e21_V_per_m2": -6.15, "asymmetry": 0.78, "isotope": "17O", "quadrupole_coupling_size_MHz": 3.81, "highest_NQR_line_MHz": 1.04}, "O4": {"Vzz_1e21_V_per_m2": 5.3, "asymmetry": 0.88, "isotope": "17O", "quadrupole_coupling_size_MHz": 3.28, "highest_NQR_line_MHz": 0.886}, "O5": {"Vzz_1e21_V_per_m2": -5.69, "asymmetry": 0.92, "isotope": "17O", "quadrupole_coupling_size_MHz": 3.52, "highest_NQR_line_MHz": 0.944}, "O6": {"Vzz_1e21_V_per_m2": 5.38, "asymmetry": 0.97, "isotope": "17O", "quadrupole_coupling_size_MHz": 3.33, "highest_NQR_line_MHz": 0.886}}}, "structure": {"cell": {"a": 5.184, "b": 8.931, "c": 10.244, "beta": 91.25}, "sites": [["Li", "4a", 0, 0.0049, 0], ["Li", "4a", 0.1759, 0.4888, 0.2472], ["Mn", "4a", 0.0037, 0.333, 0.5296], ["Fe", "4a", 0.1808, 0.1564, 0.2819], ["B", "4a", 0.0074, 0.3314, 0.0396], ["B", "4a", 0.1717, 0.1693, 0.7881], ["O", "4a", 0.0207, 0.0432, 0.8032], ["O", "4a", 0.0594, 0.3029, 0.7496], ["O", "4a", 0.1111, 0.1917, 0.0694], ["O", "4a", 0.1592, 0.4564, 0.0543], ["O", "4a", 0.2533, 0.1564, 0.4971], ["O", "4a", 0.4343, 0.1616, 0.815]], "relaxed_in": "r²SCAN+U (U = 1.7 eV on Mn and 2.5 eV on Fe)", "starting_structure": "a calculated one from the Materials Project"}, "ground_state": {"method": "r²SCAN+U", "program": "dft", "energy_above_hull_meV_per_atom": 2, "magnetic_order": "antiferromagnetic"}, "notes_on_the_results": {"notes": ["By Löwdin's projections, B1's p orbital along the axis of Vzz holds 0.55 electrons, and the two across it 0.65 each on average; B2's p orbital along the axis of Vzz holds 0.55 electrons, and the two across it 0.64 each on average. These counts move charge from anions to cations, so they compare only between sites with like neighbours, and to about 0.03 electron. In our tests an imbalance of under 0.2 electron followed the gradient poorly.", "Where the asymmetry is near 1, Vzz's sign and axis say little.", "The remaining notes are on the crystal's structure and ground state.", "The lowest calculated mixture of competing phases rests on the fitted energy of Fe, with which that metal's compounds are usually off by 0.1 eV for each of its atoms, and seldom by over 0.3. Alloys and other metal-rich compounds of Fe are left out in r²SCAN+U, and one of them might lower the mixture.", "The electrons with a U may settle in several states, and this is the lowest that a search found in this cell."]}, "run_times": {"this_property": ["r²SCAN+U single point with electric field gradients (48 atoms, 90 k-points, spin-polarised): 44 s on 16 vCPUs (AMD EPYC).", "r²SCAN+U single point (48 atoms, 90 k-points, spin-polarised): 2.4 min on 16 vCPUs (Intel Xeon).", "Together these used 50 vCPU-minutes."]}}